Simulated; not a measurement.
{"series": "Responses to fields and strains: HfO2 with 2 X on cation sites and 2 anion vacancies, in a cell of 32 formula units, as a (001) film at 0% strain", "what_changes": "the element X", "about": "These values are gathered from the members' own records, and the series may have further members that aren't given here. A pair of members is compared in the methods that have both. The methods disagree on it if two put it in opposite orders, each by more than any stated margin, and it's otherwise too close to tell if one is within that margin. Signs are counted likewise. A percentage is null where the mean size is within the margin. Agreement between methods doesn't show that they're right.", "quantities": [{"quantity": "the polar phase's static permittivity normal to the film", "methods_and_checks": ["DFT, for one domain at 0 K, from structures that the learned potential PET-MAD proposed. Each functional has its own relaxations. Against measurements, the static permittivity of stress-free cells in r²SCAN+rVV10 had errors of −31 to +145% (8 values) in HfO2 and its alloys and −11 to +27% (6 values) in ZrO2 and its alloys."], "members": [{"member": "Sr", "r²SCAN+rVV10": 22.5, "r²SCAN": 23.2, "PBEsol": 23.5, "LDA": 22.1}, {"member": "Mg", "r²SCAN+rVV10": 22.3, "r²SCAN": 22.7, "PBEsol": 23.3, "LDA": 22.5}, {"member": "Ca", "r²SCAN+rVV10": 21.9, "r²SCAN": 22.6, "PBEsol": 22.9, "LDA": 21.7}, {"member": "Ba", "r²SCAN+rVV10": 23.2, "r²SCAN": 24.1, "PBEsol": 24.3, "LDA": 22.9}], "agreement": {"margin": 0.2, "all methods": {"on_each_member's_sign": {"agree": 4, "disagree": 0}, "on_each_pair's_order": {"agree": 4, "disagree": 1, "too_close_to_tell": 1}}, "r²SCAN against r²SCAN+rVV10": {"on_each_member's_sign": {"agree": 4, "disagree": 0}, "on_each_pair's_order": {"agree": 4, "disagree": 0, "too_close_to_tell": 2}, "mean_difference": 0.675, "mean_absolute_difference_as_percent_of_the_mean_size": 3.0, "mean_absolute_difference_in_changes_between_members_as_percent_of_their_mean_size": 36.6}, "PBEsol against r²SCAN+rVV10": {"on_each_member's_sign": {"agree": 4, "disagree": 0}, "on_each_pair's_order": {"agree": 5, "disagree": 0, "too_close_to_tell": 1}, "mean_difference": 1.03, "mean_absolute_difference_as_percent_of_the_mean_size": 4.6, "mean_absolute_difference_in_changes_between_members_as_percent_of_their_mean_size": 7.3}, "LDA against r²SCAN+rVV10": {"on_each_member's_sign": {"agree": 4, "disagree": 0}, "on_each_pair's_order": {"agree": 5, "disagree": 0, "too_close_to_tell": 1}, "mean_difference": -0.175, "mean_absolute_difference_as_percent_of_the_mean_size": 1.2, "mean_absolute_difference_in_changes_between_members_as_percent_of_their_mean_size": 46.3}}}, {"quantity": "the polar phase's e33, in C/m²", "methods_and_checks": ["DFT, for one domain at 0 K, from structures that the learned potential PET-MAD proposed. Each functional has its own relaxations. Signs are for an axis along the polarisation, as counted from the fluorite structure. This quantity wasn't checked against measurements in HfO2 or ZrO2."], "members": [{"member": "Sr", "r²SCAN": -1.26, "PBEsol": -1.3, "LDA": -1.47}, {"member": "Mg", "r²SCAN": -0.75, "PBEsol": -0.8, "LDA": -0.9}, {"member": "Ca", "r²SCAN": -1.06, "PBEsol": -1.11, "LDA": -1.24}, {"member": "Ba", "r²SCAN": -1.36, "PBEsol": -1.43, "LDA": -1.61}]}, {"quantity": "the polar phase's d33 with its plane clamped, in pm/V", "methods_and_checks": ["DFT, for one domain at 0 K, from structures that the learned potential PET-MAD proposed. Each functional has its own relaxations. Signs are for an axis along the polarisation, as counted from the fluorite structure. This quantity wasn't checked against measurements in HfO2 or ZrO2."], "members": [{"member": "Sr", "r²SCAN": -3.47, "PBEsol": -3.75, "LDA": -4.06}, {"member": "Mg", "r²SCAN": -1.85, "PBEsol": -2.08, "LDA": -2.22}, {"member": "Ca", "r²SCAN": -2.74, "PBEsol": -3.0, "LDA": -3.23}, {"member": "Ba", "r²SCAN": -3.94, "PBEsol": -4.34, "LDA": -4.7}]}, {"quantity": "the tetragonal phase's static permittivity normal to the film, with its fourfold axis in the film's plane", "methods_and_checks": ["DFT, for one domain at 0 K, from structures that the learned potential PET-MAD proposed. Each functional has its own relaxations. Against measurements, the static permittivity of stress-free cells in r²SCAN+rVV10 had errors of −31 to +145% (8 values) in HfO2 and its alloys and −11 to +27% (6 values) in ZrO2 and its alloys."], "members": [{"member": "Sr", "note": "In every method the tetragonal cell has distorted with the cell's own period, and only 31 to 36% of the Hf and Zr that could have eight bonds keep them. That can halve its permittivity.", "r²SCAN+rVV10": 27.6, "r²SCAN": 29.0, "PBEsol": 30.1, "LDA": 27.9}, {"member": "Mg", "note": "In every method the tetragonal cell has distorted with the cell's own period, and only 53% of the Hf and Zr that could have eight bonds keep them. That can halve its permittivity.", "r²SCAN+rVV10": 35.8, "r²SCAN": 38.0, "PBEsol": 38.6, "LDA": 34.3}, {"member": "Ca", "note": "In every method the tetragonal cell has distorted with the cell's own period, and only 31 to 36% of the Hf and Zr that could have eight bonds keep them. That can halve its permittivity.", "r²SCAN+rVV10": 26.8, "r²SCAN": 28.1, "PBEsol": 28.6, "LDA": 27.0}, {"member": "Ba", "note": "In every method the tetragonal cell has distorted with the cell's own period, and only 31 to 36% of the Hf and Zr that could have eight bonds keep them. That can halve its permittivity.", "r²SCAN+rVV10": 28.9, "r²SCAN": 30.4, "PBEsol": 30.6, "LDA": 28.8}], "agreement": {"margin": 0.3, "all methods": {"on_each_member's_sign": {"agree": 4, "disagree": 0}, "on_each_pair's_order": {"agree": 6, "disagree": 0}}, "r²SCAN against r²SCAN+rVV10": {"on_each_member's_sign": {"agree": 4, "disagree": 0}, "on_each_pair's_order": {"agree": 6, "disagree": 0}, "mean_difference": 1.6, "mean_absolute_difference_as_percent_of_the_mean_size": 5.4, "mean_absolute_difference_in_changes_between_members_as_percent_of_their_mean_size": 9.9}, "PBEsol against r²SCAN+rVV10": {"on_each_member's_sign": {"agree": 4, "disagree": 0}, "on_each_pair's_order": {"agree": 6, "disagree": 0}, "mean_difference": 2.2, "mean_absolute_difference_as_percent_of_the_mean_size": 7.4, "mean_absolute_difference_in_changes_between_members_as_percent_of_their_mean_size": 14.1}, "LDA against r²SCAN+rVV10": {"on_each_member's_sign": {"agree": 4, "disagree": 0}, "on_each_pair's_order": {"agree": 6, "disagree": 0}, "mean_difference": -0.275, "mean_absolute_difference_as_percent_of_the_mean_size": 1.8, "mean_absolute_difference_in_changes_between_members_as_percent_of_their_mean_size": 20.1}}}, {"quantity": "the monoclinic phase's static permittivity normal to the film, with its long axis (when stress-free) along the film's normal and its twofold axis in the film's plane", "methods_and_checks": ["DFT, for one domain at 0 K, from structures that the learned potential PET-MAD proposed. Each functional has its own relaxations. Against measurements, the static permittivity of stress-free cells in r²SCAN+rVV10 had errors of −31 to +145% (8 values) in HfO2 and its alloys and −11 to +27% (6 values) in ZrO2 and its alloys."], "members": [{"member": "Sr", "r²SCAN+rVV10": 15.5, "r²SCAN": 16.0, "PBEsol": 16.4, "LDA": 15.2}, {"member": "Mg", "r²SCAN+rVV10": 14.4, "r²SCAN": 14.8, "PBEsol": 15.1, "LDA": 14.4}, {"member": "Ca", "r²SCAN+rVV10": 14.7, "r²SCAN": 15.1, "PBEsol": 15.4, "LDA": 14.5}, {"member": "Ba", "r²SCAN+rVV10": 15.7, "r²SCAN": 16.2, "PBEsol": 16.5, "LDA": 15.6}], "agreement": {"margin": 0.2, "all methods": {"on_each_member's_sign": {"agree": 4, "disagree": 0}, "on_each_pair's_order": {"agree": 4, "disagree": 0, "too_close_to_tell": 2}}, "r²SCAN against r²SCAN+rVV10": {"on_each_member's_sign": {"agree": 4, "disagree": 0}, "on_each_pair's_order": {"agree": 5, "disagree": 0, "too_close_to_tell": 1}, "mean_difference": 0.45, "mean_absolute_difference_as_percent_of_the_mean_size": 3.0, "mean_absolute_difference_in_changes_between_members_as_percent_of_their_mean_size": 8.5}, "PBEsol against r²SCAN+rVV10": {"on_each_member's_sign": {"agree": 4, "disagree": 0}, "on_each_pair's_order": {"agree": 5, "disagree": 0, "too_close_to_tell": 1}, "mean_difference": 0.775, "mean_absolute_difference_as_percent_of_the_mean_size": 5.1, "mean_absolute_difference_in_changes_between_members_as_percent_of_their_mean_size": 14.9}, "LDA against r²SCAN+rVV10": {"on_each_member's_sign": {"agree": 4, "disagree": 0}, "on_each_pair's_order": {"agree": 4, "disagree": 0, "too_close_to_tell": 2}, "mean_difference": -0.15, "mean_absolute_difference_as_percent_of_the_mean_size": 1.0, "mean_absolute_difference_in_changes_between_members_as_percent_of_their_mean_size": 21.3}}}]}